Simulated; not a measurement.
{"formula": "TiNbCuAu", "space_group": "P4mm", "property": "optical response and colour of a metal", "method": {"name": "r²SCAN", "program": "dft", "known_error": "In our tests on 21 metals, its reflectance near 633 nm missed the measured one by 4 percentage points in the median, but by 19 to 28 in copper, TiN and AuAl₂, and in an earlier test by 38 in VN."}, "notes": ["The spectrum is that of independent particles, without local fields or spin–orbit coupling. The free electrons' damping isn't calculated, but taken as 0.1 eV. The transitions between bands are smeared by 0.1 eV, and their lifetimes, which would smooth peaks and dips, are left out.", "A reflectance is a flat surface's at normal incidence, and the colour is that of its mirror reflection in daylight. They and ε are means over polarisations. The film is free-standing and has that mean ε, and the sunlight is AM1.5G. The sphere is far smaller than the wavelength, and a value for a range is a mean over photon energy.", "r²SCAN puts the filled d bands of Cu and Au too high, so any transitions from them begin too low, in a true metal by some tenths of an eV.", "The lowest plasmon is taken as the first energy at which ε₁ rises through zero with an ε₂ under 2, or under 5 if that zero is sharp. The strongest peak of energy loss can lie far higher. Over 8 eV ε₁ often grazes zero, so the plasmon can be many eV wide, and another zero could have counted. Its energy hasn't been tested against measurement."], "structure": {"cell": {"a": 3.245, "c": 6.036}, "sites": [["Ti", "1a", 0, 0, 0], ["Nb", "1b", 0.5, 0.5, 0.2839], ["Cu", "1a", 0, 0, 0.5161], ["Au", "1b", 0.5, 0.5, 0.755]], "relaxed_in": "r²SCAN", "starting_structure": "a calculated one from the Alexandria database"}, "values": {"unscreened_plasma_energy_of_free_electrons_eV": 3.23, "least_unscreened_plasma_energy_over_polarisations_eV": 2.0, "polarisation_of_plasmon_and_onset": "across c", "lowest_plasmon_eV": 14.6, "interband_onset_eV": null, "reflectance_percent": {"450 nm": 54, "550 nm": 63, "633 nm": 59, "650 nm": 60}, "permittivity_at_633_nm": {"ε1": 6.2, "ε2": 33}, "interband_ε2": {"0.5 eV": 45, "0.75 eV": 31, "1 eV": 26, "1.25 eV": 23, "1.5 eV": 26, "2 eV": 32, "3 eV": 16, "5 eV": 8.6}, "colour_CIELAB": {"L*": 82, "a*": -4, "b*": 6, "C*": 7}, "sunlight_absorbed_by_an_opaque_piece_percent": 43, "daylight_through_a_10_nm_film_percent": 14, "width_of_hyperbolic_range_eV": 0.0, "absorption_of_a_small_sphere_in_water_um2_per_um3": {"400 to 700 nm": 12, "700 to 1350 nm": 3.6}, "mean_interband_ε2_from_800_to_2500_nm": 28}, "ground_state": {"method": "r²SCAN", "program": "dft", "energy_above_hull_meV_per_atom": 71, "magnetic_order": "none"}, "notes_on_the_results": {"notes": ["The free electrons' plasma energy is 3.23 eV (3.7 across c and 2.0 along c). The plasmon is given for light polarised across c, where the crystal conducts best. That polarisation's ε₁ first rises through zero at 0.84 eV, but with an ε₂ of 30 that is too damped to count as a plasmon. The lowest zero that is sharp, or has little loss, is the plasmon at 14.60 eV.", "Up to 8 eV, the mean ε₂ of the transitions between bands has local peaks of 36 at 1.8 eV and 11 at 5.4 eV. For light polarised across c, the ε₂ of the transitions between bands is already over 1 at 0.3 eV, the lowest energy that is looked at, so no onset is given. A clear window, in which it stays under 1 just above the plasmon, is looked for only where the plasmon lies under 5 eV.", "At 633 nm, by axis, ε is 9.4 + 32i across c and −0.30 + 37i along c. Depending on the polarisation, it reflects 57% across c and 63% along c, a contrast of 6 points.", "Between 0.5 and 5 eV, a small sphere of it in water absorbs with its most prominent peak at 4.93 eV, where its cross-section for each volume is 62 μm² per μm³ and ε is −2.8 + 6.8i for the polarisation that absorbs most. The sphere's plasmon needs ε₁ near −3.5 and a small ε₂.", "From 3.25 eV to 3.80 eV, ε₁ is negative for one polarisation and positive for another, and that is the widest of several such stretches. But to count as hyperbolic it has to be larger in size than ε₂ in both, and no such range is 0.05 eV wide. Within that stretch it comes nearest at 3.49 eV, where ε is −2.7 + 15i across c and 3.4 + 18i along c."]}, "run_times": {"this_property": ["r²SCAN single point with independent-particle optics (4 atoms, 968 k-points, 484-point k-mesh for the optics, 62 bands, k·p interpolation between the k-points): 31 s on 4 vCPUs (AMD EPYC)."]}}